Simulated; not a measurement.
{"formula": "CdInSbSe", "space_group": "R3m", "property": "orbital make-up of the electronic states", "method": {"name": "r²SCAN+rVV10, with Löwdin's projections of the states", "program": "our DFT code", "known_error": "In our tests on 61 crystals, our DFT code and VASP agreed within 0.05 eV on a centre and 1 point on a share nine times in ten, but another choice of orbitals often changes a share by 10 to 60% of itself, and typically moves a centre by 0.1 eV, or by 0.3 for an early metal's d and 0.7 for a metal's p."}, "notes": ["Our DFT code projects the states on free atoms' orbitals, made orthogonal by Löwdin's method, and our own script averages over energy, so counts and shares are approximate.", "A shell's centre is the mean energy of the middle 80% of its filled states, over all its element's atoms, and its marks are the means around their 10% and 90% points. Its count includes its share of the bonds, so a formally empty shell has one too.", "In our tests against measurement (in arXiv:1505.05245 and arXiv:2007.11150), r²SCAN put the d states of Zn and Cd 1.6 to 3.2 eV too high.", "Energies are from the valence-band top, and states are counted down to −17 eV. A shell may have gaps between its marks, so its centre is a mean and needn't be a level. Weight in a distant band can pull a mark far out, and the centre too.", "The shares of the highest filled and the lowest empty state are means over any states that are degenerate with them. Those within 0.3 eV can differ, since a flatter band nearby can outweigh that state.", "These states are calculated without spin–orbit coupling, which would split In 5p, Sb 5p and Se 4p, and could mix or swap the make-up of the band edges.", "The remaining notes are on the crystal's structure and ground state.", "With spin–orbit coupling a gap in r²SCAN+rVV10 is usually too narrow, so it needn't be nearer the real one than the gap without."], "caution": "Some of these results are doubtful; see the notes after them.", "structure": {"cell": {"a": 4.493, "c": 21.742}, "sites": [["Cd", "3a", 0, 0, 0], ["In", "3a", 0, 0, 0.506], ["Sb", "3a", 0, 0, 0.1282], ["Se", "3a", 0, 0, 0.6278]], "relaxed_in": "r²SCAN+rVV10", "starting_structure": "a guess, made by putting other elements into a structure that a learned potential had relaxed, and scaling its cell"}, "values": {"filled_shells": {"Cd 4d": {"electrons_per_atom": 10.0, "centre_eV": -8.85, "lower_mark_eV": -9.2, "upper_mark_eV": -8.6}, "In 5s": {"electrons_per_atom": 1.1, "centre_eV": -6.09, "lower_mark_eV": -10.4, "upper_mark_eV": -3.2}, "In 5p": {"electrons_per_atom": 1.8, "centre_eV": null, "lower_mark_eV": null, "upper_mark_eV": -1.1}, "Sb 5s": {"electrons_per_atom": 1.5, "centre_eV": -9.15, "lower_mark_eV": -10.2, "upper_mark_eV": -5.3}, "Sb 5p": {"electrons_per_atom": 3.8, "centre_eV": -2.24, "lower_mark_eV": -5.4, "upper_mark_eV": -0.8}, "Se 4p": {"electrons_per_atom": 5.0, "centre_eV": -3.1, "lower_mark_eV": -5.3, "upper_mark_eV": -1.5}}, "shares_within_0.3_eV_of_the_valence_band_top_percent": {"Sb 5p": 73, "In 5p": 18, "Se 4p": 6, "the rest": 2}, "shares_within_0.3_eV_of_the_conduction_band_bottom_percent": {"In 5s": 8, "In 5p": 8, "Sb 5p": 7, "Sb 5s": 7, "Se 4p": 7, "the rest": 63}, "shares_of_the_highest_filled_state_percent": {"Sb 5p": 74, "In 5p": 16, "Se 4p": 7, "Cd 4d": 1, "the rest": 2}, "shares_of_the_lowest_empty_state_percent": {"In 5s": 12, "Sb 5s": 11, "In 5p": 5, "Sb 5p": 1, "Se 4p": 1, "the rest": 70}}, "ground_state": {"method": "r²SCAN+rVV10", "program": "our DFT code", "energy_above_hull_meV_per_atom": 35, "magnetic_order": "none"}, "notes_on_the_results": {"notes": ["Part of In 5p lies far down, among the s bands, which pull its lower mark down to −10.7 eV, and can pull its centre too, which comes out at −4.04 eV, so neither is given as a value.", "At the conduction-band bottom the band is so light that few k-points lie near it, so the shares within 0.3 eV of it may be off by 10 points.", "The rest of the states lies in shells that aren't named, such as most elements' outer s, or in no orbital, as between the atoms. At the conduction-band bottom it is so large that the named shells are a poor description. Most metals' empty p shells aren't projected on, so their neighbours' counts and shares take in part of that weight.", "The remaining notes are on the crystal's structure and ground state.", "In r²SCAN+rVV10, a gap as narrow as this crystal's is often half the real one, or less."]}, "run_times": {"this_property": ["Our DFT code, r²SCAN+rVV10 single point with density of states (4 atoms, 8×8×8 k-mesh, 15×15×15 k-mesh for the density of states): 17 s on 16 vCPUs (AMD EPYC)."]}}